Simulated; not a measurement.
{"step": "Mo(N(CH3)2)* → Mo(CH3NCH2)* + H*", "face": "Mo(321)", "about": "Part of a network of reactions for the thermal atomic layer deposition of Mo on itself. The slab was cut from the crystal at rev-vdW-DF2's lattice (a = 3.149 Å), and is 8.2 Å thick, with its lowest 45% of atoms held. It has narrow (110) terraces, between close-packed steps. In rev-vdW-DF2's tests of this slab with Cl, CO and an adatom, a finer k-mesh than the energies' moved an energy of adsorption by up to 0.02 eV (0.9%), a wider cell (where the site was the same) by 0.010 eV (0.5%), and more held layers by 0.007 eV (0.4%), where the percentages are of those energies' mean size.", "method": "Plane-wave PAW DFT in our DFT code. rev-vdW-DF2 made the structures and vibrations, from starts that learned potentials proposed, and r²SCAN+rVV10, optB88-vdW and RPBE are single points on those structures. optB88-vdW is close kin to rev-vdW-DF2, so their agreement shows little, and RPBE has no dispersion, so it binds large fragments too weakly. A star marks what is adsorbed. Each fragment is alone in its cell on a clean face, where a film that grows is crowded and rough. Energies are electronic, with no zero-point energy unless they say so. The slab is Mo66, with its lowest 30 atoms held, in a cell of 1.11 nm² by 25 Å, with a dipole correction. Its k-mesh is 2×2 shifted for structures and 3×3 for energies, which are extrapolated from a Gaussian smearing of 0.2 eV. Each energy had a search for lower electronic states. rev-vdW-DF2's also tested for a magnet, and the other methods have spin only where it found one. Wavenumbers are with the slab held still, so by the reduced mass the stretch of a bond to one of its atoms is too low, by up to about half where that atom is much the lighter. Reactants and products are each at their lowest found, and apart, from runs that aren't among those timed here. Atoms count as bonded within 1.22 times the sum of their covalent radii plus 0.1 Å, and hollows of different stacking aren't told apart.", "search": "The learned potential PET-MAD began 18 scans and 40 guesses with the bonds half made, and refined the lowest, which it also tried at 24 other places. Another learned potential climbed from 32 copies of the lowest tops. DFT tried 4 of the lowest paths, and a lower one may exist. Moves between sites and conformers are taken to be faster than the step. One calculator jumped between all these structures, which is the likely cause of any warning on its trajectory's energy.", "known_errors": ["Against 15 barriers of small molecules on Ru, Rh, Ir and NiAl, derived from measurements (three are those of functionals that match molecular beams, one of them RPBE), the mean absolute error was 0.41 eV (46% of the mean size) in rev-vdW-DF2, 0.50 (55%) in r²SCAN+rVV10, 0.35 (39%) in optB88-vdW and 0.16 (18%) in RPBE. On average rev-vdW-DF2 put the 7 from the gas 0.56 eV (77%) too low, the 5 splittings on the surface 0.29 eV (31%) too low and the 3 recombinations 0.28 eV (22%) too high. In rev-vdW-DF2, 29 differences between them of over 0.2 eV (0.87 on average) were 58% off, and 86% had the right sign. So rev-vdW-DF2 missed our pass mark (0.2 eV and 25%, with differences under 50% off and 85% right in sign). RPBE met it. Trends between faces are barely tested. No measured case had a halogen, a precursor or a large ligand, or was on Mo or a silicide.", "In all 26 whole reactions that were checked against tabulated enthalpies (of metal halides, carbonyls and RuO₄), all four methods put the way from the gaseous precursor to the film too far uphill, by a mean 1.6 to 1.9 eV a molecule (47% to 57% of the mean size). Their spread doesn't show this error, and how it's shared among the steps is unknown.", "A random 162 steps were searched again on PET-MAD alone, about three times as hard and from another seed. In rev-vdW-DF2 its top was over 0.1 eV lower (about 14% of a typical barrier) in 24, and that much higher in 11. Only 10 of the lower ones were converged saddles that lead to the products, and those were at most 0.5 eV lower.", "As a test of the program alone, VASP made r²SCAN+rVV10 single points on the same structures for 1099 steps of smaller fragments without spin. Its barriers differed from our DFT code's by a mean 0.004 eV (0.6% of their mean size), and by at most 0.03."], "outcome": "The top is a saddle that was converged on DFT's forces, with a negative curvature along its mode. DFT relaxations from its two sides gave the structures before and after it. Those could stop at 0.05 eV/Å, so either may be a shelf and no true minimum.", "top_above_the_reactants_eV": {"rev-vdW-DF2": 0.42, "r²SCAN+rVV10": 0.48, "optB88-vdW": 0.48, "RPBE": 0.55, "range": "0.13 eV, 27% of their mean size (0.06 eV without RPBE)"}, "reaction_energy_eV": {"rev-vdW-DF2": -0.74, "r²SCAN+rVV10": -0.87, "optB88-vdW": -0.68, "RPBE": -0.66, "range": "0.21 eV, 28% of their mean size (0.19 eV without RPBE)", "signs": "agree"}, "rates": {"about": "By transition-state theory, at kT/h over the highest in free energy of the top and the two sides, with no tunnelling, diffusion or count of equivalent paths. Where two fragments meet, a constant is per site, and is to be multiplied by both coverages. The adsorbate's atoms vibrate harmonically on a rigid slab, with imaginary modes and those under 50 cm⁻¹ raised to that, which understates the entropy of what is loosely bound.", "°C": [200, 300, 400], "forward": {"rev-vdW-DF2_zero_point_change_to_the_top_eV": -0.14, "rev-vdW-DF2_prefactor_over_the_top_at_300_°C_per_s": "2.4e+12", "log10_rate_constant_per_s": {"rev-vdW-DF2": [9.3, 9.9, 10.3], "r²SCAN+rVV10": [8.7, 9.3, 9.8], "optB88-vdW": [8.7, 9.4, 9.8], "RPBE": [7.9, 8.7, 9.3], "range": [1.4, 1.2, 1.0], "range_without_RPBE": [0.6, 0.6, 0.5]}}, "backward": {"rev-vdW-DF2_zero_point_change_to_the_top_eV": 0.01, "rev-vdW-DF2_prefactor_over_the_top_at_300_°C_per_s": "9.1e+12", "log10_rate_constant_per_s": {"rev-vdW-DF2": [0.5, 2.7, 4.2], "r²SCAN+rVV10": [-1.5, 1.0, 2.8], "optB88-vdW": [0.4, 2.7, 4.2], "RPBE": [-0.1, 2.2, 3.9], "range": [2.0, 1.7, 1.4], "range_without_RPBE": [2.0, 1.7, 1.4]}}}, "in_rev-vdW-DF2": {"apart": {"Mo(N(CH3)2)*": "Mo to 6 Mo; N to 1 Mo", "Mo(CH3NCH2)*": "Mo to 6 Mo; C to 2 Mo; N to 1 Mo", "H*": "H to 2 Mo"}, "along_the_path": {"before": {"eV_against_the_top_on_the_structures_mesh": -0.33, "parting_C2–H5_Å": 1.14, "bonded": "Mo to 6 Mo; C to 1 Mo; N to 1 Mo"}, "top": {"eV_against_the_top_on_the_structures_mesh": 0.0, "parting_C2–H5_Å": 1.54, "bonded": "Mo to 6 Mo; C to 1 Mo; H to 1 Mo; N to 1 Mo"}, "after": {"eV_against_the_top_on_the_structures_mesh": -0.81, "parting_C2–H5_Å": 2.73, "bonded": "Mo to 6 Mo; C to 1 Mo; H to 3 Mo; N to 1 Mo"}}, "at_the_top": {"bonds_to_the_slab_Å": {"Mo1–Mo(s)": [2.42, 2.54, 2.8, 2.81, 3.04, 3.07], "C2–Mo(s)": [2.3], "H5–Mo(s)": [1.8], "N6–Mo(s)": [2.2]}, "own_bonds_Å": {"Mo1–N6": 2.18, "C2–N6": 1.42, "N6–C7": 1.47}, "bader_charge_e": -0.4, "bader_charges_e": {"Mo1": 0.23, "C2": 0.23, "N6": -1.12, "C7": 0.31}, "work_function_eV": {"clean": 4.45, "with_it": 3.88}, "d_band_centre_of_the_bonded_atoms_when_clean_eV": -0.2, "largest_move_of_a_slab_atom_Å": 0.24, "wavenumbers_cm-1": "1004i 79 94 107 149 180 208 223 252 332 376 457 519 881 914 1052 1076 1092 1180 1191 1383 1415 1424 1432 1723 2873 2943 2953 3001 3027", "structure_Å": "Mo1 0.00 0.00 0.76; C2 -2.52 -0.82 2.46; H3 -3.38 -0.56 3.11; H4 -1.97 -1.69 2.82; H5 -3.26 -1.65 1.40; N6 -1.74 0.28 2.04; C7 -2.08 1.58 2.66; H8 -1.68 2.40 2.05; H9 -1.64 1.63 3.67; H10 -3.18 1.70 2.74; Mo(s) -0.69 0.29 -1.53; Mo(s) 1.39 -1.61 -1.42; Mo(s) 2.28 0.79 -0.67; Mo(s) 0.30 2.68 -0.69; Mo(s) -2.71 -0.42 0.21; Mo(s) -0.60 -2.35 0.01"}}, "run_times": ["a search for a fragment's poses with the learned potential PET-MAD (76 atoms): 389 s on 16 vCPUs (Intel Xeon).", "a search for a step's saddles with the learned potential PET-MAD (76 atoms): 610 s on 16 vCPUs (AMD EPYC).", "rev-vdW-DF2 search for a saddle and its ends in our DFT code, with the learned potential PET-MAD choosing the steps, 2 runs (76 atoms): 708 to 3,604 s each on 16 vCPUs (AMD EPYC, Intel Xeon).", "rev-vdW-DF2 relaxation of a slab in our DFT code (66 atoms): 29 s on 16 vCPUs (AMD EPYC).", "rev-vdW-DF2 single point on a slab in our DFT code, with a search for lower electronic states, 3 runs (66 to 76 atoms): 16 to 739 s each on 16 vCPUs (AMD EPYC, Intel Xeon).", "r²SCAN+rVV10 single point on a slab in our DFT code, with a search for lower electronic states, 2 runs (66 to 76 atoms): 117 to 186 s each on 16 vCPUs (AMD EPYC).", "optB88-vdW single point on a slab in our DFT code, with a search for lower electronic states, 2 runs (66 to 76 atoms): 36 to 56 s each on 16 vCPUs (AMD EPYC).", "RPBE single point on a slab in our DFT code, with a search for lower electronic states, 2 runs (66 to 76 atoms): 34 to 51 s each on 16 vCPUs (AMD EPYC, Intel Xeon).", "searches for saddles and their ends with a learned potential, and not DFT (76 atoms): 26 s on one shared H100.", "rev-vdW-DF2 force constants of an adsorbate by finite differences in our DFT code, 2 runs (76 atoms): 361 to 396 s each on 16 vCPUs (AMD EPYC)."]}